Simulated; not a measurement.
{"formula": "GdCuAl", "space_group": "P-62m", "property": "magnetic moments under pressure", "method": {"name": "r²SCAN, from cells of slightly less and more volume with the shape and atoms relaxed, at 0 K", "program": "dft", "known_error": "In our tests of r²SCAN on three strongly magnetic metals, the net moment's fall with pressure was within 12% of the measured one in two of them, but three times too small in YFe₂, and in 29 crystals whose d ln m/d ln V was 1 or more, another meta-GGA found no magnetic order in half, and typically differed by a factor of two in the rest."}, "notes": ["The remaining notes are on the crystal's structure and ground state.", "r²SCAN can choose the wrong magnetic order in a metal."], "caution": "The crystal's structure or ground state is in some doubt; see the notes after the results.", "structure": {"cell": {"a": 6.957, "c": 4.143}, "sites": [["Gd", "3f", 0.4156, 0, 0], ["Cu", "1a", 0, 0, 0], ["Cu", "2d", "1/3", "2/3", 0.5], ["Al", "3g", 0.766, 0, 0.5]], "relaxed_in": "r²SCAN", "starting_structure": "a calculated one from the Materials Project"}, "values": {"log_moment_slope_with_log_volume": 0.03, "hydrostatic_bulk_modulus_GPa": 84.9}, "ground_state": {"method": "r²SCAN", "program": "dft", "energy_above_hull_meV_per_atom": 0, "magnetic_order": "ferromagnetic"}, "notes_on_the_results": {"notes": ["With 2% less and more volume (steps of 0.02 in ln V), and the shape and atoms relaxed, in the same magnetic order, the pressure changes by +1.77 and −1.63 GPa, which is a bulk modulus of 84.9 GPa. Each 1% of volume changes a by 0.37% and c by 0.27%.", "The integral of the spin density's size, which is 2.59 μB per atom, changes by −0.07% when squeezed and by +0.06% when stretched, so d ln m/d ln V is 0.03. The net moment changes by −0.003 and +0.002 μB per formula unit.", "The remaining notes are on the crystal's structure and ground state.", "Learned potentials relaxed some other structures of this formula and put them higher, and DFT didn't calculate them, so one may still be lower."]}, "run_times": {"this_property": ["r²SCAN relaxation in a fixed cell, 7 runs (9 atoms, 588 k-points, spin-polarised): from 19 s (1 step) to 34 s (3 steps) on 16 vCPUs (AMD EPYC), summing to 3.0 min."]}}